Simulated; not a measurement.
{"formula": "RbCeSeS", "space_group": "R3m", "property": "Bader charges", "method": {"name": "r²SCAN+rVV10, with Bader's analysis of the density", "program": "our DFT code", "known_error": "In our tests on over 100 crystals, our DFT code's and VASP's mean charges of an element differed by 0.01 e in the median, and by about 0.3 e at most, in perchlorates, where our DFT code's match a calculation with all the electrons."}, "notes": ["A Bader charge is not an oxidation state: in a salt it's usually smaller, and in an alloy it also counts how the atoms share the space.", "Our own script averages the atoms' charges, and gives any maximum of the density on a bond between two like atoms of a non-metal or metalloid to those atoms.", "The remaining notes are on the crystal's structure and ground state.", "r²SCAN leaves the 4f electron of trivalent Ce at the Fermi level, which can make an insulator a metal. A partly filled 4f shell has several states in r²SCAN, and a calculation can end in one that is up to 0.1 eV per atom above the lowest.", "r²SCAN+rVV10 can choose the wrong magnetic order, or give one to a crystal that really has none."], "caution": "The crystal's structure or ground state is in some doubt; see the notes after the results.", "structure": {"cell": {"a": 4.315, "c": 23.213}, "sites": [["Rb", "3a", 0, 0, 0], ["Ce", "3a", 0, 0, 0.4947], ["Se", "3a", 0, 0, 0.2324], ["S", "3a", 0, 0, 0.765]], "relaxed_in": "r²SCAN+rVV10", "starting_structure": "a calculated one from the Open Quantum Materials Database"}, "values": {"mean_charges_e": {"Rb": 0.79, "Ce": 1.85, "Se": -1.29, "S": -1.35}, "mean_basin_volumes_Å3": {"Rb": 28.6, "Ce": 21.3, "Se": 39.4, "S": 35.6}}, "ground_state": {"method": "r²SCAN+rVV10", "program": "our DFT code", "energy_above_hull_meV_per_atom": 4, "magnetic_order": "ferromagnetic", "kind_of_order_is_decided_in_this_method": false}, "notes_on_the_results": {"notes": ["The remaining notes are on the crystal's structure and ground state.", "The magnetic order is undecided, since the lowest states are too close to rank with confidence.", "The gap depends on the order: in r²SCAN+rVV10 and on the same k-points, another state, with opposed spins and no net moment, has a gap that is 0.08 eV wider.", "Beside the open 4f shell of trivalent Ce, the gap in r²SCAN+rVV10 usually opens at the 4f levels, and one of this size was typically a third of HSE06's in our tests."]}, "run_times": {"this_property": ["Our DFT code, r²SCAN+rVV10 single point with Bader charges (4 atoms, 432 k-points, spin-polarised): 1.8 min on 4 vCPUs (Intel Xeon)."]}}